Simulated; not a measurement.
{"formula": "Ca2CuGe3", "space_group": "Pmm2", "property": "electric field gradients and quadrupole couplings", "method": {"name": "r²SCAN", "program": "our DFT code", "known_error": "In our tests on 74 crystals, 83 quadrupole couplings of various elements lay typically 10% from the measured ones, and within 25% four times in five, though small ones can be far off."}, "notes": ["The gradients are for atoms at rest. Vzz is the tensor's principal value of largest size. A coupling is the size of eQVzz/h, for the isotope's tabulated quadrupole moment Q (Stone, IAEA, INDC(NDS)-0833, 2021). A site's number counts its element's sites in the structure's order."], "caution": "Some of these results are doubtful; see the notes after them.", "values": {"sites": {"Ca1": {"Vzz_1e21_V_per_m2": -0.12, "asymmetry": 0.34, "isotope": "43Ca", "quadrupole_coupling_size_MHz": 0.118, "highest_NQR_line_MHz": 0.025}, "Ca2": {"Vzz_1e21_V_per_m2": 0.11, "asymmetry": 0.31, "isotope": "43Ca", "quadrupole_coupling_size_MHz": 0.105, "highest_NQR_line_MHz": 0.022}, "Cu": {"Vzz_1e21_V_per_m2": 5.27, "asymmetry": 0.62, "Vzz_axis": "along b", "isotope": "63Cu", "quadrupole_coupling_size_MHz": 28.0, "highest_NQR_line_MHz": 14.9}, "Ge1": {"Vzz_1e21_V_per_m2": 10.6, "asymmetry": 0.3, "isotope": "73Ge", "quadrupole_coupling_size_MHz": 50.2, "highest_NQR_line_MHz": 8.3}, "Ge2": {"Vzz_1e21_V_per_m2": -11.8, "asymmetry": 0.85, "isotope": "73Ge", "quadrupole_coupling_size_MHz": 55.9, "highest_NQR_line_MHz": 8.75}, "Ge3": {"Vzz_1e21_V_per_m2": 6.34, "asymmetry": 0.84, "isotope": "73Ge", "quadrupole_coupling_size_MHz": 30.0, "highest_NQR_line_MHz": 4.71}}}, "structure": {"cell": {"a": 4.178, "b": 4.336, "c": 7.132}, "sites": [["Ca", "1a", 0, 0, 0], ["Ca", "1c", 0.5, 0, 0.4971], ["Cu", "1b", 0, 0.5, 0.3204], ["Ge", "1b", 0, 0.5, 0.6469], ["Ge", "1d", 0.5, 0.5, 0.1809], ["Ge", "1d", 0.5, 0.5, 0.8386]], "relaxed_in": "r²SCAN", "starting_structure": "a calculated one from the Alexandria database"}, "ground_state": {"method": "r²SCAN", "program": "our DFT code", "energy_above_hull_meV_per_atom": 40, "magnetic_order": "none"}, "repeats": [{"of": "a calculation of field gradients", "report": ["Electric field gradients at Cu, by VASP in r²SCAN, for the crystal at rest. Vzz is the tensor's principal value of largest size, in 10²¹ V/m², and η its asymmetry. C_Q is the size of eQVzz/h, for ⁶³Cu, which has spin 3/2 and Q = −220 mb. Every atom is held where it was in our DFT code's calculation of the field gradients.", "Cu: Vzz = +5.51 along b and η = 0.60, so ⁶³Cu has C_Q = 29.3 MHz and its NQR line at 15.5 MHz.", "Vzz at other sites: Ca1 −0.12, Ca2 +0.12, Ge1 +10.1, Ge2 −11.1 (with η = 0.86, so of unsure sign), Ge3 +6.08 (with η = 0.86, so of unsure sign).", "In our tests in r²SCAN, gradients of over 10²¹ V/m² differed between the two codes by 2.5% in the median, and by 14% or more at one site in ten.", "The number of sites follows from the structure, which the repeat holds, so it isn't checked."]}], "notes_on_the_results": {"notes": ["By Löwdin's projections, Cu's d orbitals hold 9.72 electrons, and dxy + dx²−y² − (dxz + dyz)/2 − dz² is −0.06, with z along the axis of Vzz. These counts move charge from anions to cations, so they compare only between sites with like neighbours, and to about 0.03 electron. A positive imbalance makes Vzz more positive, but uneven p orbitals, which aren't counted, often outweigh it.", "At Ca1, Ca2, Ge1, Ge2 and Ge3, a coarser mesh of k-points may change the gradient by up to a quarter, or by 0.04 × 10²¹ V/m² where it is small.", "Where the asymmetry is near 1, Vzz's sign and axis say little.", "The remaining notes are on the crystal's structure and ground state.", "The crystal lies 40 meV per atom above another structure of this formula, one from Alexandria in space group Fmmm."]}, "run_times": {"this_property": ["Our DFT code, r²SCAN single point with electric field gradients (6 atoms, 2,912 k-points): 49 s on 16 vCPUs (Intel Xeon).", "Our DFT code, r²SCAN single point with electric field gradients (6 atoms, 1,452 k-points): 75 s on 4 vCPUs (Intel Xeon).", "Our DFT code, r²SCAN single point (6 atoms, 640 k-points): 69 s on 4 vCPUs (Intel Xeon).", "Together these used 23 vCPU-minutes."]}}